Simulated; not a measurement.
{"property": "migration barrier of a dopant or an impurity", "host": "TaN", "host_structure": "WC-type", "guest": "Al", "defect": "Al on a site of Ta, paired with a vacancy of Ta", "definition": "The highest point of the lowest path that was found on which the guest can travel without end in at least one direction, counted from the defect's lowest form (a form is a relaxed local minimum). As for diffusion in equilibrium, the path needn't pass through that form, though a guest that starts there has to get out of it first. Only paths on which the vacancy stays within 4.2 Å of the guest's site count, so the path has any way that the vacancy needs round the guest as well as their exchange. At most one host atom may be on a site of another element, and it has to stay near the guest. It leaves out the energy to form the vacancy.", "method": "Plane-wave PAW DFT in our DFT code, on the host's r²SCAN lattice, with the supercell fixed and all atoms free. Forms were relaxed from many starts and joined by climbing-image elastic bands, in r²SCAN at 420 eV, in 96 sites with 2×2×2 k-points. In all it took 15 relaxations and 24 bands in r²SCAN. r²SCAN's barrier is from single points on the deciding structures, at 520 eV with 5×5×4 k-points. It has no spin polarisation. There is no zero-point, thermal, spin–orbit or added dispersion term.", "known_errors": "r²SCAN missed 10 measured activation energies of solutes in Cu and Al by 0.23 eV on average (at worst 0.56 too low). No other host was checked. The search can miss a lower form or path. A second one, with other random starts and twice the effort, moved 3 of 97 barriers by over 0.1 eV. VASP, on the same structures, came within 0.02 eV of 18 r²SCAN barriers of closed-shell defects in hosts with a gap, on average, and 0.11 at worst.", "doubts": ["Some of these results are doubtful; see the notes after them."], "migration_barrier_eV": {"r2SCAN": 3.51}, "r2SCAN_barrier_is_for_travel": "within the (0 0 1) plane", "highest_hop_in_which_the_guest_moves": {"top_over_the_lowest_form_eV": {"r2SCAN": 1.23}, "top_over_its_own_lower_end_in_r2SCAN_as_relaxed_eV": 1.15}, "directions": {"about": "These are r²SCAN's as relaxed, and those by extent count from form A. Directions and planes are in the conventional cell, and stand for their equivalents, which together may span more dimensions than one path does. All but the lowest had a lighter search, and so are upper bounds.", "r2SCAN_barriers_by_extent_of_travel_eV": {"within the (0 0 1) plane": 3.38, "in all three dimensions": 4.35}}, "path": {"about": "Structures and energies here are r²SCAN's as relaxed, before the final single points, and energies count from form A. A letter stands for all of a form's copies by symmetry, and a hop may be taken either way. Up to five of the lowest forms are listed, with those on the path. Other atoms than those named may lie well off their sites.", "forms": {"A": {"r2SCAN_energy_eV": 0.0, "is": "Al on a site of Ta, with a site of Ta empty 2.9 Å from its own. Nearest to the guest are 6 N at 2.15 to 2.28 Å."}, "B": {"r2SCAN_energy_eV": 0.02, "is": "Al between the sites, which leaves two sites empty, 2.9 Å apart. Nearest to the guest are 3 N at 1.85 to 1.86 Å."}, "C": {"r2SCAN_energy_eV": 0.74, "is": "Al on a site of Ta, with a site of Ta empty 4.1 Å from its own. Nearest to the guest are 6 N at 2.09 to 2.29 Å."}, "D": {"r2SCAN_energy_eV": 4.96, "is": "Al between the sites, which leaves two sites empty, 2.9 Å apart. Nearest to the guest are 3 N at 1.89 to 1.90 Å."}, "E": {"r2SCAN_energy_eV": 5.63, "is": "Al on a site of Ta, with a site of N empty 2.2 Å from its own, and a host atom on another element's site. Nearest to the guest are 3 N at 2.06 to 2.13 Å and 2 N at 2.34 to 2.35 Å."}}, "hops": [{"hop": 1, "between": ["A", "A"], "largest_moves": "Ta by 2.8 Å", "r2SCAN_energies_along_it_eV": [0.0, 0.99, 2.6, 3.38, 3.07, 1.68, 0.44, -0.01], "is_the_highest": true}, {"hop": 2, "between": ["A", "A"], "largest_moves": "Ta by 2.9 Å", "r2SCAN_energies_along_it_eV": [0.0, 0.86, 2.34, 2.81, 2.87, 2.81, 2.33, 0.85, 0.0]}, {"hop": 3, "between": ["A", "A"], "largest_moves": "Al by 3.1 Å", "r2SCAN_energies_along_it_eV": [0.0, 0.27, 0.73, 1.03, 1.15, 1.03, 0.73, 0.28, 0.0]}], "a_sequence_of_hops_that_repeats": [1, 2, 3], "at_the_highest_saddle": "Nearest to the guest are 4 N at 2.13 to 2.14 Å and 2 N at 2.35 Å."}, "r2SCAN_as_relaxed_by_sites_in_the_supercell_eV": {"96": 3.38}, "structures": {"about": "The cells are the host's r²SCAN ones. The atoms are those within 4.5 Å of the guest, in Å from it, as r²SCAN relaxed them. The saddle needn't lie beside the lowest form.", "space_group": "P-6m2 (187)", "conventional_cell_ang": [[2.936, 0.0, 0.0], [-1.468, 2.543, 0.0], [0.0, 0.0, 2.885]], "supercell_ang": [[0.0, -10.171, 0.0], [-8.808, 5.085, 0.0], [0.0, 0.0, -11.538]], "lowest_form": ["Al 0.00 0.00 0.00", "N -1.38 -0.77 1.46", "N -1.38 -0.77 -1.46", "N 1.46 -0.80 -1.47", "N 1.46 -0.80 1.47", "N 0.13 1.77 1.42", "N 0.13 1.77 -1.42", "Ta 1.53 -2.34 0.00", "Ta -2.83 0.09 0.00", "Ta -1.39 -2.47 0.00", "Ta 0.10 0.08 2.86", "Ta 0.10 0.08 -2.86", "Ta -1.35 2.61 0.00", "Ta 1.59 2.64 0.00", "N 0.09 -3.30 1.43", "N 0.09 -3.30 -1.43", "N -2.83 1.77 1.43", "N -2.83 1.77 -1.43", "N 3.03 1.89 1.47", "N 3.03 1.89 -1.47", "Ta -1.38 -2.46 2.88", "Ta -1.38 -2.46 -2.88", "Ta -2.83 0.08 2.88", "Ta -2.83 0.08 -2.88", "Ta 1.56 -2.44 2.87", "Ta 1.56 -2.44 -2.87", "Ta 3.03 0.08 2.74", "Ta 3.03 0.08 -2.74", "Ta -1.35 2.62 2.88", "Ta -1.35 2.62 -2.88", "Ta 1.58 2.64 2.88", "Ta 1.58 2.64 -2.88"], "highest_saddle": ["Al 0.00 0.00 0.00", "N -1.25 -0.98 -1.42", "N -1.25 -0.98 1.42", "N 0.23 1.58 -1.42", "N 0.23 1.58 1.42", "N 1.56 -0.90 -1.52", "N 1.56 -0.90 1.52", "Ta -2.72 -0.15 0.00", "Ta -1.23 2.43 0.00", "Ta 0.19 -0.11 -2.88", "Ta 0.19 -0.11 2.88", "Ta -1.29 -2.70 0.00", "Ta 1.70 2.47 0.00", "Ta 2.60 -1.51 0.00", "N -2.68 1.55 -1.47", "N -2.68 1.55 1.47", "N 0.09 -3.54 -1.48", "N 0.09 -3.54 1.48", "N 3.11 1.70 -1.48", "N 3.11 1.70 1.48", "Ta -2.73 -0.12 -2.88", "Ta -2.73 -0.12 2.88", "Ta -1.26 2.43 -2.88", "Ta -1.26 2.43 2.88", "Ta -1.29 -2.67 -2.88", "Ta -1.29 -2.67 2.88", "Ta 1.66 2.46 -2.88", "Ta 1.66 2.46 2.88", "Ta 1.64 -2.65 -2.81", "Ta 1.64 -2.65 2.81", "Ta 3.12 -0.09 -2.81", "Ta 3.12 -0.09 2.81"]}, "notes_on_the_results": {"doubts": ["1 of the search's elastic bands or relaxations gave no result, which could hide a lower path."]}, "warnings_in_any_run_including_those_set_aside": {"cutoff_below_recommended": "The cutoff of 420 eV is below the recommended 500 eV.", "neb_electronic_states": "The barrier may be based on energies from two different electronic states.", "neb_end_point": "The last end point has a residual force of 0.147 eV/Å, so the barrier from this end point is underestimated."}, "run_times": ["a stretch of the search, which is many r²SCAN relaxations and elastic bands, in our DFT code, 3 runs (95 atoms): 566 to 6,170 s each on 16 vCPUs (AMD EPYC).", "r²SCAN single point, at the higher cutoff and on the finer mesh, in our DFT code, 4 runs (95 atoms): 255 to 333 s each on 16 vCPUs (AMD EPYC)."]}